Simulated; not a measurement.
{"formula": "SrBiO2Cl", "space_group": "Cmcm", "property": "phonon spectrum", "method": {"name": "harmonic phonons by finite displacements in r²SCAN", "program": "The DFT code for the forces and phonopy 4.13 for the interpolation, with our own scripts for the force constants and sums", "known_error": "In our tests of r²SCAN on insulators without moments, the highest optical frequency at Γ, without any longitudinal shift, was typically 1.3% from the measured one (91 crystals) and the entropy at 298 K 1.2% (62), with nine in ten within about 6 and 4%, but one soft polar mode was 30% too low."}, "notes": ["The force constants are from frozen waves at 6 distinct wavevectors, on a superlattice that is at least 11 Å across.", "The LO–TO splitting is from Born charges and ε∞ found by perturbation theory with r²SCAN.", "The optical frequencies at Γ are without the shift of the longitudinal modes.", "The sums over the modes are given whether or not the crystal survives to each temperature, and leave out anharmonicity and thermal expansion.", "An instability between the calculated wavevectors could be missed, as could a weak one to a uniform strain.", "The Debye temperature is that of a Debye spectrum with the same mean frequency, and can lie far from the usual one, which rests on the sound waves.", "The dispersion's lines are in the reciprocal axes of the conventional cell, and run from Γ up to the wave that doubles the primitive cell. A point with * is interpolated, which is least sure for the lowest branches, and can make a real mode imaginary. At ζ = 0 the longitudinal modes have their shift for that direction.", "Wavevectors q are in the reciprocal axes of the conventional cell. After ≡ comes the shortest equivalent one.", "The vibrations are calculated without spin–orbit coupling, which can shift them with such heavy atoms.", "The remaining notes are on the crystal's structure and ground state.", "With spin–orbit coupling a gap in r²SCAN is usually too narrow, so it needn't be nearer the real one than the gap without."], "structure": {"cell": {"a": 5.734, "b": 12.461, "c": 5.612}, "sites": [["Sr", "4c", 0, 0.1096, 0.25], ["Bi", "4c", 0, 0.4182, 0.25], ["O", "8e", 0.267, 0, 0], ["Cl", "4c", 0, 0.7556, 0.25]], "relaxed_in": "r²SCAN", "starting_structure": "a calculated one from the Materials Project"}, "values": {"has_imaginary_modes": false, "highest_frequency_cm-1": 597, "optical_frequencies_at_gamma_cm-1": [81, 84, 94, 101, 105, 107, 111, 117, 124, 127, 131, 131, 169, 179, 185, 216, 260, 282, 325, 339, 385, 411, 417, 466, 497, 552, 574], "highest_longitudinal_frequency_at_gamma_cm-1": 597, "frequencies_at_zone_boundary_cm-1": {"q = (1, 0, 0) ≡ (0, 1, 0)": [17, 27, 56, 73, 89, 92, 98, 109, 113, 119, 119, 124, 125, 125, 147, 169, 185, 190, 215, 260, 282, 325, 339, 385, 410, 450, 466, 497, 558, 594], "q = (1/2, 1/2, 0)": [40, 54, 58, 64, 82, 99, 104, 109, 110, 110, 110, 117, 140, 142, 143, 161, 167, 186, 232, 258, 313, 331, 387, 396, 417, 470, 484, 501, 536, 569], "q = (1, 0, 1/2) ≡ (0, 1, 1/2)": [52, 52, 60, 60, 98, 98, 103, 103, 108, 108, 115, 115, 141, 141, 146, 146, 174, 174, 296, 296, 355, 355, 357, 357, 435, 435, 520, 520, 540, 540], "q = (0, 0, 1/2)": [52, 52, 56, 56, 96, 96, 103, 103, 110, 110, 126, 126, 134, 134, 147, 147, 177, 177, 296, 296, 349, 349, 355, 355, 435, 435, 531, 531, 547, 547], "q = (1/2, 1/2, 1/2)": [68, 68, 71, 71, 88, 88, 96, 96, 101, 101, 112, 112, 123, 123, 162, 162, 183, 183, 326, 326, 331, 331, 412, 412, 474, 474, 477, 477, 525, 525]}, "dispersion_cm-1": {"(ζ, 0, 0)": {"ζ = 0": [0, 0, 0, 84, 94, 101, 105, 107, 111, 111, 117, 124, 127, 131, 131, 179, 185, 189, 216, 260, 281, 325, 339, 411, 417, 466, 497, 497, 552, 574], "ζ = 1/2*": [40, 54, 58, 65, 81, 99, 101, 106, 109, 111, 114, 119, 139, 142, 143, 163, 167, 186, 232, 258, 313, 330, 388, 396, 417, 470, 484, 498, 540, 568], "ζ = 1": [17, 27, 56, 73, 89, 92, 98, 109, 113, 119, 119, 124, 125, 125, 147, 169, 185, 190, 215, 260, 282, 325, 339, 385, 410, 450, 466, 497, 558, 594]}, "(0, ζ, 0)": {"ζ = 0": [0, 0, 0, 81, 84, 94, 101, 105, 107, 117, 124, 127, 127, 131, 166, 169, 179, 185, 216, 260, 281, 325, 339, 385, 411, 454, 466, 497, 552, 597], "ζ = 1/2*": [13, 19, 37, 76, 87, 93, 100, 108, 108, 118, 123, 124, 125, 132, 154, 169, 185, 186, 215, 260, 282, 325, 339, 385, 411, 452, 466, 497, 555, 596], "ζ = 1": [17, 27, 56, 73, 89, 92, 98, 109, 113, 119, 119, 124, 125, 125, 147, 169, 185, 190, 215, 260, 282, 325, 339, 385, 410, 450, 466, 497, 558, 594]}, "(0, 0, ζ)": {"ζ = 0": [0, 0, 0, 81, 84, 99, 105, 107, 111, 117, 121, 124, 127, 131, 131, 169, 179, 185, 216, 262, 281, 339, 385, 411, 417, 466, 497, 515, 552, 574], "ζ = 1/4*": [25, 29, 61, 77, 85, 86, 104, 108, 110, 121, 121, 126, 130, 131, 131, 163, 176, 184, 256, 289, 292, 346, 371, 396, 419, 457, 510, 525, 547, 566], "ζ = 1/2": [52, 52, 56, 56, 96, 96, 103, 103, 110, 110, 126, 126, 134, 134, 147, 147, 177, 177, 296, 296, 349, 349, 355, 355, 435, 435, 531, 531, 547, 547]}}, "density_of_states": {"bin_width_cm-1": 40, "percent_of_modes": [2, 11, 24, 12, 10, 1, 3, 5, 4, 5, 5, 5, 5, 5, 2]}, "mean_frequency_cm-1": 232, "mean_frequency_by_element_cm-1": {"Sr": 131, "Bi": 119, "O": 400, "Cl": 109}, "debye_temperature_of_the_mean_frequency_K": 445, "widest_gap_cm-1": 25, "branch_groups": [{"branches": 18, "range_cm-1": [0, 190], "kinetic_energy_percent": {"Cl": 33, "Sr": 32, "Bi": 32}}, {"branches": 12, "range_cm-1": [215, 597], "kinetic_energy_percent": {"O": 96}}], "zero_point_energy_meV_per_atom": 43.1, "vibrational_free_energy_meV_per_atom": {"50 K": 42, "100 K": 38, "200 K": 21, "298 K": -6, "600 K": -130, "1000 K": -352}, "vibrational_entropy_J_per_K_mol_atoms": {"50 K": 4.0, "100 K": 11.2, "200 K": 22.5, "298 K": 30.7, "600 K": 46.8, "1000 K": 59.3}, "isochoric_heat_capacity_J_per_K_mol_atoms": {"50 K": 7.3, "100 K": 13.3, "200 K": 19.2, "298 K": 21.8, "600 K": 24.0, "1000 K": 24.6}, "isochoric_specific_heat_at_298_K_J_per_g_K": 0.299, "mean_on_site_force_constant_N_per_m": {"Sr": 104, "Bi": 271, "O": 164, "Cl": 27}, "rms_displacement_along_one_axis_at_298_K_Å": {"Sr": 0.103, "Bi": 0.092, "O": 0.103, "Cl": 0.146}, "rms_displacement_along_one_axis_at_0_K_Å": {"Sr": 0.043, "Bi": 0.032, "O": 0.058, "Cl": 0.068}, "rms_displacement_by_axis_at_298_K_Å": {"Sr": {"a": 0.102, "b": 0.107, "c": 0.099}, "Bi": {"a": 0.096, "b": 0.098, "c": 0.08}, "O": {"a": 0.094, "b": 0.123, "c": 0.089}, "Cl": {"a": 0.157, "b": 0.143, "c": 0.138}}}, "ground_state": {"method": "r²SCAN", "program": "dft", "energy_above_hull_meV_per_atom": 0, "magnetic_order": "none"}, "notes_on_the_results": {"notes": ["The zone's boundary is listed only where a wave doubles the cell. The softest mode there has 60% of its kinetic energy on Bi and 29% on Sr, and moves the atoms mostly along a.", "The remaining notes are on the crystal's structure and ground state.", "Without spin–orbit coupling, a wide gap in r²SCAN of an oxide of Bi is typically within about 10% of the measured edge of absorption."]}, "run_times": {"this_property": ["r²SCAN single point, 43 runs: from 13 s (10 atoms, 48 k-points) to 33 s (20 atoms, 24 k-points) on 4 vCPUs (AMD EPYC), summing to 18 min.", "r²SCAN DFPT permittivity and Born charges with their ground state (10 atoms, 48 k-points, further k-points of its own for the field's response): 11 s on 16 vCPUs (AMD EPYC).", "phonopy, phonon spectrum and thermal properties from given force constants (10 atoms): 2 s on 4 vCPUs (AMD EPYC).", "phonopy, phonon density of states from given force constants (10 atoms): 2 s on 4 vCPUs (AMD EPYC).", "phonopy, phonon dispersion from given force constants (10 atoms): 1 s on 4 vCPUs (AMD EPYC).", "Together these used 74 vCPU-minutes."]}}